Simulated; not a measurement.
{"formula": "Rb5Pu2O8(O2)2", "space_group": "P-1", "property": "relaxed structure and formation energy", "method": {"name": "r²SCAN", "program": "dft", "known_error": "On compounds of Pa to Cm in our tests, with or without rVV10, it missed over 50 measured formation enthalpies by 0.07 to 0.08 eV per atom and 147 volumes by 2.2% on average."}, "notes": ["The values with spin–orbit coupling rest on a further run, with no atom moved and the spins started along c. All the others leave it out. With Pa to Cm we haven't tested the coupling's effect on the formation energy against measurement, and it can differ much between functionals and between programs.", "The hull is built from a list of measured and predicted phases of these elements, in the same method. Most of those were relaxed by a learned potential and then loosely by DFT, which in a few left the potential's cell as it was.", "In our tests the cohesive energies of Th to Cm missed by up to 1 eV per atom.", "The density takes Pu's mass number as 244.", "A label such as Rb1 counts that element's sites, in the structure's order.", "The formation energy is relative to bcc Rb, distorted δ-Pu (not its usual form, antiferromagnetic in r²SCAN, unlike the real metal) and O₂ molecules.", "Our list of phases has no other structure of this formula, so none was compared.", "A partly filled 5f shell has several states in r²SCAN, and a calculation can end in one that is up to 0.1 eV per atom above the lowest, with another gap and another ranking of the magnetic orders.", "The moments on plutonium are the spins alone, without the orbital moment, which opposes the spin and is usually as large or larger. The real moments on plutonium, and their order, may be quite different, or they may vanish.", "Plutonium has no stable isotope, so this crystal is radioactive.", "r²SCAN can choose the wrong magnetic order, or give one to a crystal that really has none."], "caution": "Some of these results are doubtful; see the notes after them.", "values": {"formation_energy_eV_per_atom": -1.897, "energy_above_hull_meV_per_atom": 67, "cohesive_energy_eV_per_atom": 4.23, "band_gap_eV": 0.39, "gap_is_direct": true, "least_direct_gap_eV": 0.39, "density_g_per_cm3": 4.39, "volume_Å3_per_atom": 22.06, "magnetic_order": "ferromagnetic", "kind_of_order_is_decided_in_this_method": false, "net_moment_μB_per_formula_unit": 1.0, "formation_energy_with_spin_orbit_eV_per_atom": -1.948, "band_gap_with_spin_orbit_eV": 0.31, "dimensions_of_bonding": 3, "is_polar": false, "nearest_neighbours_Å": {"O–O": 1.32, "Pu–O": 1.86, "Rb–O": 2.75}, "neighbours": {"Rb1": "8 O (4 at 2.83 to 2.96 and 4 at 3.53 to 3.72 Å) [2 more O at 3.83 Å]", "Rb2": "7 O at 2.80 to 3.19 Å", "Rb3": "6 O at 2.75 to 3.02 Å [1 more O at 3.70 Å]", "Pu": "6 O (4 at 1.86 to 1.89 and 2 at 2.30 to 2.46 Å) [PuO₆ octahedron, uneven bonds, angles 85 to 93°; 1 more O at 3.10 Å]", "O1": "1 Pu at 1.86 Å and 2 Rb at 2.96 and 3.02 Å", "O2": "1 Pu at 1.89 Å and 4 Rb at 2.88 to 3.53 Å", "O3": "1 Pu at 1.87 Å and 3 Rb (1 at 2.80, 1 at 2.95 and 1 at 3.72 Å)", "O4": "1 Pu at 1.87 Å and 3 Rb (1 at 2.75, 1 at 2.83 and 1 at 3.10 Å)", "O5": "1 O at 1.32 Å, 1 Pu at 2.46 Å and 2 Rb at 2.96 Å", "O6": "1 O at 1.45 Å, 1 Pu at 2.30 Å and 3 Rb (2 at 2.82 and 1 at 2.87 Å)"}, "shortest_distances_of_other_pairs_Å": {"Rb–Pu": 3.68, "Rb–Rb": 3.77}, "lowest_mixture_of_other_formulas": [{"formula": "Rb2PuO4", "space_group": "I4/mmm", "share_of_atoms": 0.737, "formation_energy_eV_per_atom": -2.46, "structure_is_from": "the Materials Project"}, {"formula": "RbO2", "space_group": "Immm", "share_of_atoms": 0.158, "formation_energy_eV_per_atom": -0.936, "structure_is_by_analogy": true}, {"formula": "O2", "space_group": "C2/m", "share_of_atoms": 0.105, "formation_energy_eV_per_atom": -0.028, "structure_is_from": "the Materials Project"}], "energy_above_that_mixture_meV_per_atom": 67}, "structure": {"cell": {"a": 6.724, "b": 7.555, "c": 9.345, "alpha": 79.07, "beta": 85.71, "gamma": 64.07}, "sites": [["Rb", "1a", 0, 0, 0], ["Rb", "2i", 0.0518, 0.7318, 0.5085], ["Rb", "2i", 0.4578, 0.276, 0.2432], ["Pu", "2i", 0.5001, 0.2447, 0.735], ["O", "2i", 0.2803, 0.4803, 0.7831], ["O", "2i", 0.2698, 0.9925, 0.3119], ["O", "2i", 0.2929, 0.1624, 0.6872], ["O", "2i", 0.2853, 0.6857, 0.2104], ["O", "2i", 0.5305, 0.0735, -0.0108], ["O", "2i", 0.4847, 0.4108, 0.4999]], "relaxed_in": "r²SCAN", "before_relaxation": {"source": "a calculated one from the Alexandria database", "left_out_as_compressed": true, "compared_with": "the relaxed cell, which is over 3% larger"}}, "notes_on_the_results": {"notes": ["DFT reaches this structure both by itself and after a learned potential has taken the relaxation's first steps. No distortion of lower symmetry was looked for, except any that an order of spins or orbitals brings, so the crystal may be unstable against one.", "Another state ties with parallel spins, which are shown by convention.", "The lowest orders that were compared lie within 1 meV per magnetic atom of each other, so in this method the crystal would order only below about 10 K, if at all, unless other pairs of spins couple more strongly.", "The crystal's relaxation moved far from the starting structure.", "The magnetic order is undecided, since the lowest states are too close to rank with confidence.", "The gap depends on the order: in r²SCAN and on the same k-points, another state, with opposed spins and no net moment, has a gap that is 0.07 eV wider.", "The band gap is direct, at the zone-boundary point k = (0, 0.5, 0). Both edges of the gap belong to the majority spin. r²SCAN puts the filled 5f levels of plutonium too high and the empty ones too low, so the real gap may be much wider than r²SCAN's, as it was by 1.5 to 2 eV in our tests of three dioxides. Here k is in the reciprocal axes of the conventional cell.", "Spin–orbit coupling changes the gap by at most a third, and on average narrows the direct gaps by under a third of the least one, so the bands are taken not to be inverted by it."]}, "run_times": {"relaxation_and_ground_state": ["The learned potential PET-OMat, first guess at the structure, which DFT may not use (19 atoms): 11 s on 4 vCPUs (AMD EPYC).", "r²SCAN single point, 52 runs: from 16 s (19 atoms, 60 k-points, light settings) to 16 min (38 atoms, 160 k-points, spin-polarised) on 16 vCPUs, summing to 2.5 h.", "r²SCAN single point, 2 runs (spin-polarised): 3.8 min (38 atoms, 60 k-points) and 7.9 min (76 atoms, 15 k-points, light settings) on 32 vCPUs.", "r²SCAN relaxation, unconverged, 2 runs (19 atoms, spin-polarised, 40 steps): 24 min (100 k-points) and 27 min (120 k-points) on 16 vCPUs (Intel Xeon).", "r²SCAN relaxation, 6 runs: from 45 s (19 atoms, 120 k-points, 2 steps) to 11 min (38 atoms, 48 k-points, spin-polarised, 10 steps) on 16 vCPUs (Intel Xeon), summing to 26 min.", "r²SCAN single point with band energies, 3 runs (19 atoms, spin-polarised): from 21 s (40 k-points, bands at 15 k-points) to 4.1 min (320 k-points, bands at 190 k-points) on 16 vCPUs, summing to 6.0 min.", "r²SCAN+SOC single point with band energies, 2 runs (19 atoms, 40 k-points): 4.0 min (bands at 15 k-points) and 81 min (with a search for the band edges over many further k-points) on 16 vCPUs (Intel Xeon).", "Together these used 91 vCPU-hours."]}}